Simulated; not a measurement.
{"formula": "K2CdCr2O8·2H2O", "space_group": "P-1", "property": "spin–orbit splittings at the band edges", "method": {"name": "r²SCAN with spin–orbit coupling", "program": "dft", "known_error": "In our tests on 11 semiconductors with no atom heavier than tellurium, r²SCAN's split-off energies were typically 5% under the measured ones (in Carrier and Wei, arXiv:cond-mat/0403409), while its gaps are usually too narrow, and its spin splittings have had only one test against measurement (Sakano et al., arXiv:1205.3005)."}, "notes": ["The bands, and so the gap, were made self-consistent with spin–orbit coupling, with no atom moved.", "The crystal has an inversion, which with time reversal keeps every level twofold, so no band's spins are split.", "Coordinates of k are in the reciprocal axes of the conventional cell.", "The remaining notes are on the crystal's structure and ground state.", "In a chromate or an alkali metal's vanadate, the gap in r²SCAN can be too wide, as four were by 15 to 23% in our tests."], "values": {"r²SCAN_gap_without_the_coupling_eV": 3.01, "r²SCAN_gap_with_the_coupling_eV": 3.0, "valence_top_at": "zone-boundary point k = (0, 0.5, −0.5)", "conduction_bottom_at": "zone-boundary point k = (0.5, −0.5, 0)", "valence_spin_splitting_meV": 0, "valence_spin_splitting_coefficient_α_eV_Å": 0, "conduction_spin_splitting_meV": 0, "conduction_spin_splitting_coefficient_α_eV_Å": 0}, "structure": {"cell": {"a": 5.906, "b": 6.417, "c": 7.573, "alpha": 109.42, "beta": 96.54, "gamma": 109.66}, "sites": [["K", "2i", 0.3532, 0.7043, 0.241], ["Cd", "1a", 0, 0, 0], ["Cr", "2i", 0.3234, 0.6531, 0.7595], ["O", "2i", 0.0681, 0.9727, 0.2895], ["O", "2i", 0.1101, 0.6805, 0.8799], ["O", "2i", 0.2395, 0.366, 0.6202], ["O", "2i", 0.355, 0.8118, 0.6314], ["O", "2i", 0.4103, 0.26, 0.0829], ["H", "2i", 0.0621, 0.1474, 0.6832], ["H", "2i", 0.1254, 0.1276, 0.4016]], "relaxed_in": "r²SCAN", "starting_structure": "a calculated one from the Open Quantum Materials Database"}, "ground_state": {"method": "r²SCAN", "program": "dft", "energy_above_hull_meV_per_atom": 0, "magnetic_order": "none"}, "notes_on_the_results": {"notes": ["Without the coupling, neither edge is a threefold level that lies clear of the other bands, so no split-off energy is given."]}, "run_times": {"this_property": ["r²SCAN+SOC single point with band energies (19 atoms, 48 k-points, with a search for the band edges over many further k-points): 14 s on 16 vCPUs (AMD EPYC)."]}}